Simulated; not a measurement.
{"formula": "Ba3Pt2Zn4", "space_group": "C2/m", "property": "electric field gradients and quadrupole couplings", "method": {"name": "r²SCAN", "program": "dft", "known_error": "These runs use's own PAW data, which differ from the ground state's."}, "notes": ["The gradients are for atoms at rest. Vzz is the tensor's principal value of largest size. A coupling is the size of eQVzz/h, for the isotope's tabulated quadrupole moment Q (Stone, IAEA, INDC(NDS)-0833, 2021). A site's number counts its element's sites in the structure's order.", "Spin–orbit coupling is left out, which can move the gradients at and beside Pt. In our tests it moved some heavy elements' by next to nothing, and Bi's in Bi₂Se₃ by over half.", "We haven't compared a gradient at Pt with measurement, so the known error doesn't cover it."], "caution": "Some of these results are doubtful; see the notes after them.", "values": {"sites": {"Ba1": {"Vzz_1e21_V_per_m2": -10.5, "asymmetry": 0.68, "isotope": "137Ba", "quadrupole_coupling_size_MHz": 59.9, "highest_NQR_line_MHz": 32.1}, "Ba2": {"Vzz_1e21_V_per_m2": 8.14, "asymmetry": 0.95, "isotope": "137Ba", "quadrupole_coupling_size_MHz": 46.5, "highest_NQR_line_MHz": 26.5}, "Pt": {"Vzz_1e21_V_per_m2": 18.0, "asymmetry": 0.94, "Vzz_axis": "at 76° to its shortest bond (to Zn)"}, "Zn1": {"Vzz_1e21_V_per_m2": 5.57, "asymmetry": 0.37, "isotope": "67Zn", "quadrupole_coupling_size_MHz": 16.4, "highest_NQR_line_MHz": 4.8}, "Zn2": {"Vzz_1e21_V_per_m2": 6.98, "asymmetry": 0.96, "isotope": "67Zn", "quadrupole_coupling_size_MHz": 20.6, "highest_NQR_line_MHz": 5.48}}}, "structure": {"cell": {"a": 11.877, "b": 4.388, "c": 9.701, "beta": 111.18}, "sites": [["Ba", "2a", 0, 0, 0], ["Ba", "4i", 0.3914, 0, 0.315], ["Pt", "4i", 0.3256, 0, 0.7039], ["Zn", "4i", 0.1633, 0, 0.4315], ["Zn", "4i", 0.2721, 0, 0.9377]], "relaxed_in": "r²SCAN", "starting_structure": "a calculated one from the Alexandria database"}, "ground_state": {"method": "r²SCAN", "program": "dft", "energy_above_hull_meV_per_atom": 57, "magnetic_order": "none"}, "notes_on_the_results": {"notes": ["By Löwdin's projections in the DFT code, Pt's d orbitals hold 9.32 electrons, and dxy + dx²−y² − (dxz + dyz)/2 − dz² is −0.01, with z along the axis of Vzz. These counts move charge from anions to cations, so they compare only between sites with like neighbours, and to about 0.03 electron. A positive imbalance makes Vzz more positive, but uneven p orbitals, which aren't counted, often outweigh it.", "The gradient at Pt is what is left of large parts that cancel.", "At Ba1, Ba2, Zn1 and Zn2, a coarser mesh of k-points may change the gradient by up to a quarter, or by 0.04 × 10²¹ V/m² where it is small.", "Where the asymmetry is near 1, Vzz's sign and axis say little.", "The remaining notes are on the crystal's structure and ground state.", "Another structure of this formula, one from Alexandria in space group C2/m too but with its atoms arranged differently, lies 20 meV per atom below the crystal."]}, "run_times": {"this_property": ["r²SCAN single point with electric field gradients (9 atoms, 1,920 k-points): 93 s on 16 vCPUs (Intel Xeon).", "r²SCAN single point with electric field gradients on a coarser k-mesh as a check (9 atoms, 810 k-points): 51 s on 4 vCPUs (Intel Xeon).", "r²SCAN single point (9 atoms, 400 k-points): 24 s on 16 vCPUs (Intel Xeon).", "Together these used 35 vCPU-minutes."]}}